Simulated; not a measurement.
{"formula": "C12H10Br2CdN4S2", "space_group": "C2/c", "property": "band gap", "method": {"name": "HSE06, without phonons or spin–orbit coupling, but for the values that name the coupling", "program": "dft", "known_error": "In our tests on 150 semiconductors to which it gave 1 to 4 eV, HSE06 missed the measured gap by 0.3 eV on average, and was up to about 1 eV too narrow in ionic ones."}, "notes": ["HSE06's band edges were sought on its k-mesh, at points where the ground state's bands lie at or near their edges, and where its own levels pointed to a narrower gap. So a place that symmetry doesn't fix is usually taken from those bands, and is only rough.", "Coordinates of k are in the reciprocal axes of the conventional cell."], "values": {"band_gap_eV": 2.17, "gap_type": "indirect", "valence_top_at": "Γ", "conduction_bottom_at": "near k = (0.8, 0, −0.39)", "least_direct_gap_eV": 2.22, "least_direct_gap_at": "near k = (0.4, 0, −0.28)", "band_gap_with_spin_orbit_eV": 2.16}, "structure": {"cell": {"a": 11.811, "b": 18.169, "c": 7.158, "beta": 99.22}, "sites": [["Cd", "4e", 0, 0.0511, 0.25], ["C", "4e", 0, 0.5498, 0.25], ["C", "4e", 0, 0.6309, 0.25], ["C", "8f", 0.097, 0.4345, 0.2298], ["C", "8f", 0.0999, 0.2541, 0.7999], ["C", "8f", 0.099, 0.4896, 0.7279], ["C", "8f", 0.1023, 0.3298, 0.8001], ["C", "8f", 0.1411, 0.2124, 0.3209], ["N", "4e", 0, 0.3992, 0.25], ["N", "4e", 0, 0.781, 0.25], ["N", "8f", 0.1317, 0.267, 0.2325], ["H", "4e", 0, 0.3422, 0.25], ["H", "4e", 0, 0.8375, 0.25], ["H", "8f", 0.1698, 0.4001, 0.2156], ["H", "8f", 0.1753, 0.2202, 0.8366], ["H", "8f", 0.1778, 0.4624, 0.7074], ["H", "8f", 0.1835, 0.3573, 0.8439], ["S", "8f", 0.1568, 0.1361, 0.4459], ["Br", "8f", 0.1319, 0.0595, 0.948]], "relaxed_in": "r²SCAN+rVV10", "starting_structure": "a measured one from the Crystallography Open Database"}, "ground_state": {"method": "r²SCAN+rVV10", "program": "dft", "energy_above_hull_meV_per_atom": 236, "band_gap_eV": 1.48, "magnetic_order": "none"}, "notes_on_the_results": {"notes": ["The gap with spin–orbit coupling is HSE06's, less the 0.01 eV that the coupling takes from the gap in r²SCAN on this structure."]}, "run_times": {"this_property": ["HSE06 single point with band energies (62 atoms, 16 k-points, bands at 5 k-points): 46 s on 32 vCPUs (AMD EPYC).", "r²SCAN single point, 2 runs (62 atoms): 10 s (16 k-points) and 18 s (60 k-points) on 16 vCPUs (AMD EPYC).", "r²SCAN single point with band energies, 2 runs (62 atoms, 16 k-points): 22 s (bands at 42 k-points) and 32 s (bands at 61 k-points) on 16 vCPUs (AMD EPYC).", "r²SCAN+SOC single point with band energies (62 atoms, 16 k-points, with a search for the band edges over many further k-points): 38 s on 16 vCPUs (AMD EPYC).", "Together these used 57 vCPU-minutes.", "Of these, the runs added for a study of the band edges with spin–orbit coupling (methods run: r²SCAN, r²SCAN+SOC) used 32 vCPU-minutes.", "A calculation may also rest on runs that weren't added for it."]}}